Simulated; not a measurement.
{"formula": "K3NbTe4", "space_group": "I-43m", "property": "Bader charges", "method": {"name": "r²SCAN+rVV10, with Bader's analysis of the density", "program": "our DFT code", "known_error": "In our tests on over 100 crystals, our DFT code's and VASP's mean charges of an element differed by 0.01 e in the median, and by about 0.3 e at most, in perchlorates, where our DFT code's match a calculation with all the electrons."}, "notes": ["A Bader charge is not an oxidation state: in a salt it's usually smaller, and in an alloy it also counts how the atoms share the space.", "Our own script averages the atoms' charges, and gives any maximum of the density on a bond between two like atoms of a non-metal or metalloid to those atoms.", "The values leave out spin–orbit coupling.", "The remaining notes are on the crystal's structure and ground state.", "Without spin–orbit coupling, a narrow gap in r²SCAN+rVV10 of a compound of Sb, Te, Hg or Tl can be too wide as well as too narrow.", "With spin–orbit coupling a gap in r²SCAN+rVV10 is usually too narrow, so it needn't be nearer the real one than the gap without."], "caution": "The crystal's structure or ground state is in some doubt; see the notes after the results.", "structure": {"cell": {"a": 8.455}, "sites": [["K", "6b", 0, 0.5, 0.5], ["Nb", "2a", 0, 0, 0], ["Te", "8c", 0.1798, 0.1798, 0.1798]], "relaxed_in": "r²SCAN+rVV10", "starting_structure": "a calculated one, made by putting other elements into a structure from the Materials Project or the Crystallography Open Database and relaxing it with the learned potential PET-OMat"}, "values": {"mean_charges_e": {"K": 0.8, "Nb": 1.38, "Te": -0.95}, "mean_basin_volumes_Å3": {"K": 23.4, "Nb": 18.2, "Te": 53.4}}, "ground_state": {"method": "r²SCAN+rVV10", "program": "our DFT code", "energy_above_hull_meV_per_atom": 20, "magnetic_order": "none"}, "notes_on_the_results": {"notes": ["The remaining notes are on the crystal's structure and ground state.", "The crystal lies 20 meV per atom above another structure of this formula, one built by analogy with a form of K₃NbS₄, in space group Pnma."]}, "run_times": {"this_property": ["Our DFT code, r²SCAN+rVV10 single point with Bader charges (8 atoms, 5×5×5 k-mesh): 23 s on 4 vCPUs (Intel Xeon)."]}}